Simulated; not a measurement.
{"formula": "Cu2ZnSnS4", "space_group": "I-42m", "property": "shifts of the vibrations at Γ with pressure", "method": {"name": "harmonic modes at Γ, from force constants by perturbation theory in r²SCAN, in cells with 1% less and more volume, with the shape and atoms relaxed", "program": "The DFT code, with our own scripts for the modes and their slopes", "known_error": "In our tests on 14 insulators without moments, half of 62 measured slopes, all under 10 cm⁻¹ per GPa, were met within 0.4, and nine in ten within 1.1."}, "notes": ["A Grüneisen parameter is −d ln ν/d ln V, and a slope is that times the frequency over the bulk modulus, both at zero pressure and 0 K.", "In our tests, two codes' Grüneisen parameters differed by up to 0.15 for lines above 170 cm⁻¹, and mostly by up to 0.4 for those from 90 to 150, and none under 90 was compared. For a line near 90 cm⁻¹ that pressure softens fast, they were −5.9 and −4.4.", "Polar modes are taken at their transverse frequencies.", "The values leave out spin–orbit coupling.", "The remaining notes are on the crystal's structure and ground state.", "r²SCAN puts Cu's and Ag's filled d levels too high, so such a compound's gap is typically 0.6 to 1.1 eV too narrow, and can close."], "structure": {"cell": {"a": 5.404, "c": 10.855}, "sites": [["Cu", "4d", 0, 0.5, 0.25], ["Zn", "2a", 0, 0, 0], ["Sn", "2b", 0, 0, 0.5], ["S", "8i", 0.2424, 0.2424, 0.1328]], "relaxed_in": "r²SCAN", "starting_structure": "a calculated one from the Materials Project"}, "values": {"highest_mode_slope_cm-1_per_GPa": 6.3, "highest_mode_gruneisen_parameter": 1.41, "least_gruneisen_parameter_of_modes_from_50_cm-1": -0.8, "modes": [{"frequency_cm-1": 75, "symmetry": "E", "allowed_in": "Raman and infrared", "gruneisen_parameter": -0.8, "slope_cm-1_per_GPa": -0.8, "kinetic_energy_and_motion": "Cu 48%, Sn 20%, Zn 17%"}, {"frequency_cm-1": 83, "symmetry": "B1", "allowed_in": "Raman", "gruneisen_parameter": 0.7, "slope_cm-1_per_GPa": 0.7, "kinetic_energy_and_motion": "Cu 91%"}, {"frequency_cm-1": 96, "symmetry": "B2", "allowed_in": "Raman and infrared", "gruneisen_parameter": 0.1, "slope_cm-1_per_GPa": 0.1, "kinetic_energy_and_motion": "Zn 45%, Sn 41%"}, {"frequency_cm-1": 102, "symmetry": "E", "allowed_in": "Raman and infrared", "gruneisen_parameter": 0.7, "slope_cm-1_per_GPa": 0.9, "kinetic_energy_and_motion": "Cu 60%"}, {"frequency_cm-1": 152, "symmetry": "B2", "allowed_in": "Raman and infrared", "gruneisen_parameter": 2.3, "slope_cm-1_per_GPa": 4.5, "kinetic_energy_and_motion": "Cu 70%; stretches Cu–S"}, {"frequency_cm-1": 158, "symmetry": "E", "allowed_in": "Raman and infrared", "gruneisen_parameter": 1.7, "slope_cm-1_per_GPa": 3.4, "kinetic_energy_and_motion": "Zn 38%, Cu 37%, Sn 20%"}, {"frequency_cm-1": 234, "symmetry": "E", "allowed_in": "Raman and infrared", "gruneisen_parameter": 2.61, "slope_cm-1_per_GPa": 7.9, "kinetic_energy_and_motion": "S 73%, Cu 21%; stretches Cu–S"}, {"frequency_cm-1": 281, "symmetry": "A2", "allowed_in": "neither Raman nor infrared", "gruneisen_parameter": 1.77, "slope_cm-1_per_GPa": 6.4, "kinetic_energy_and_motion": "S 100%; stretches Cu–S"}, {"frequency_cm-1": 286, "symmetry": "E", "allowed_in": "Raman and infrared", "gruneisen_parameter": 2.08, "slope_cm-1_per_GPa": 7.7, "kinetic_energy_and_motion": "S 85%; stretches Zn–S"}, {"frequency_cm-1": 290, "symmetry": "B2", "allowed_in": "Raman and infrared", "gruneisen_parameter": 1.65, "slope_cm-1_per_GPa": 6.2, "kinetic_energy_and_motion": "S 64%, Zn 25%; stretches Zn–S"}, {"frequency_cm-1": 299, "symmetry": "B1", "allowed_in": "Raman", "gruneisen_parameter": 1.85, "slope_cm-1_per_GPa": 7.1, "kinetic_energy_and_motion": "S 91%; stretches Cu–S"}, {"frequency_cm-1": 300, "symmetry": "A1", "allowed_in": "Raman", "gruneisen_parameter": 1.45, "slope_cm-1_per_GPa": 5.6, "kinetic_energy_and_motion": "S 100%; stretches Zn–S"}, {"frequency_cm-1": 317, "symmetry": "A1", "allowed_in": "Raman", "gruneisen_parameter": 1.43, "slope_cm-1_per_GPa": 5.8, "kinetic_energy_and_motion": "S 100%"}, {"frequency_cm-1": 329, "symmetry": "E", "allowed_in": "Raman and infrared", "gruneisen_parameter": 1.39, "slope_cm-1_per_GPa": 5.9, "kinetic_energy_and_motion": "S 83%, Sn 17%"}, {"frequency_cm-1": 349, "symmetry": "B2", "allowed_in": "Raman and infrared", "gruneisen_parameter": 1.41, "slope_cm-1_per_GPa": 6.3, "kinetic_energy_and_motion": "S 86%"}], "bulk_modulus_GPa": 77, "percent_change_of_axes_for_1_percent_of_volume": {"a": 0.33, "c": 0.34}}, "measured": ["Measured on Cu2ZnSnS4 (ordered kesterite, I-4): bulk modulus 74 GPa (300 K, high-pressure powder XRD)."], "ground_state": {"method": "r²SCAN", "program": "dft", "energy_above_hull_meV_per_atom": 5, "magnetic_order": "none"}, "notes_on_the_results": {"notes": ["A separate calculation of its harmonic spectrum, by frozen waves, found no imaginary mode at its own wavevectors."]}, "run_times": {"this_property": ["r²SCAN relaxation in a fixed cell, 5 runs (8 atoms, 245 k-points): from 13 s (1 step) to 24 s (3 steps) on 4 vCPUs (AMD EPYC), summing to 88 s.", "r²SCAN DFPT Γ-point phonons with their ground state, 3 runs (8 atoms, 245 k-points): 26 to 32 s each on 16 vCPUs (AMD EPYC), summing to 88 s.", "Together these used 29 vCPU-minutes."]}}